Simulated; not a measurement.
{"formula": "YBiO3", "space_group": "Pnma", "property": "point defect", "of": {"defect": "Fe on Y's site"}, "method": {"name": "HSE06 supercell at one k-point, with the atoms held where r²SCAN left them after a search in PBEsol, and corrected for its size", "program": "VASP 6.6.1, with our DFT code for the band gap and the permittivities, and pydefect 0.10.1 for the correction", "known_error": "Twelve levels of V to Ni in five semiconductors, none an oxide or halide, lay 0.2 eV too near the valence band on average and up to 0.75."}, "notes": ["Charges from +3 to −3 were calculated, in a supercell of 80 atoms whose images lie 11.5 Å apart. There, at one mean-value k-point, away from Γ, VASP relaxed 42 defect structures with PBEsol, and then, with r²SCAN, the best at each charge that the defect held. A relaxation stops, often at its first step in the second functional, once it is predicted to gain under 4 meV more in the first or 8 meV in the second, and that gain is counted. One that runs out of steps may have up to 50 meV left. The size correction (after Kumagai and Oba) uses a static permittivity of 22 to 39 by axis.", "Only the nearest neighbours are listed, so longer bonds may be left out.", "In such a compound of Bi, HSE06's gap may be too wide as well as too narrow, and the levels' depths err with it.", "The remaining notes are on the crystal's structure and ground state.", "With spin–orbit coupling a gap in r²SCAN is usually too narrow, so it needn't be nearer the real one than the gap without."], "caution": "Some of these results are doubtful; see the notes after them.", "values": {"host_band_gap_eV": 3.94, "stable_charges": null, "transition_levels": [{"charges": "+2/0", "above_valence_band_eV": 0.14, "below_conduction_band_eV": 3.8}, {"charges": "0/-1", "above_valence_band_eV": 1.69, "below_conduction_band_eV": 2.25}, {"charges": "-1/-3", "above_valence_band_eV": null, "below_conduction_band_eV": null}]}, "structure": {"cell": {"a": 6.233, "b": 8.395, "c": 5.755}, "sites": [["Y", "4a", 0, 0, 0], ["Bi", "4c", 0.0302, 0.25, 0.4875], ["O", "4c", 0.4486, 0.25, 0.6484], ["O", "8d", 0.1798, 0.567, 0.6638]], "relaxed_in": "r²SCAN", "starting_structure": "a calculated one from the Alexandria database"}, "ground_state": {"method": "r²SCAN", "program": "our DFT code", "energy_above_hull_meV_per_atom": 53, "magnetic_order": "none"}, "notes_on_the_results": {"notes": ["VASP then ran HSE06 on seven of the defect's structures and on the perfect cell, with the atoms held. Those are the states that were stable in r²SCAN or might become so, with any other spin that lay lowest in PBEsol but that neither of the two could hold, and the hybrid hasn't tested any other charge. The valence-band top is the perfect cell's highest level, moved by r²SCAN's step from its k-point to the true top, and the gap of 3.9 eV is HSE06's by our DFT code. These values leave out spin–orbit coupling, which narrows the ground state's gap by 0.40 eV.", "The study in r²SCAN has these doubts. The energy at a charge of +2 turns on whether one of its orbitals shifts with a band edge from r²SCAN to HSE06, so neither that nor its levels are settled. At a charge of −3 the last two electrons are bound hardly more deeply, if at all, than a pair that the perfect crystal holds by itself. So they may well be the host's, and that charge isn't counted. Whether a charge more positive than +1 is stable isn't known, since that turns on an energy that this method can't give. Whether a charge more negative than −1 is stable isn't known, since that turns on an energy that this method can't give. The hybrid ran only on its structures, so a level beside a charge of −3 isn't settled here either.", "As the Fermi level rises through the gap, the defect's charge seems to go from +2 to 0, then −1, then −3. (+2/0) lies 0.14 eV above the valence-band top and 3.80 eV below the conduction-band bottom. It takes more than one electron at once (negative U), and there the charge +1 lies 0.23 eV higher. (0/−1) lies 1.69 eV above the valence-band top and 2.25 eV below the conduction-band bottom. (−1/−3) isn't settled, and came out 2.87 eV above the valence-band top and 1.07 eV below the conduction-band bottom. It takes more than one electron at once (negative U), and there the charge −2 lies 0.48 eV higher.", "At a charge of −1, with four unpaired electrons and 94% of the atoms' spin on one Fe, it has 6 O at 2.15 to 2.27 Å, where Y had 6 O at 2.28 to 2.31 Å. At a charge of 0, with five unpaired electrons and 86% of the atoms' spin on one Fe, it has 5 O at 1.88 to 2.18 Å, where Y had 6 O at 2.28 to 2.31 Å (of which 1 O is now 2.59 Å away), and lies 0.3 Å off the site. At a charge of −3, with four unpaired electrons and 94% of the atoms' spin on one Fe, it has 6 O at 2.06 to 2.42 Å, where Y had 6 O at 2.28 to 2.31 Å, and one O atom has moved 1.3 Å off its site. At a charge of +2, with five unpaired electrons and 74% of the atoms' spin on one Fe, it has 6 O at 1.81 to 2.44 Å, where Y had 6 O at 2.28 to 2.31 Å.", "In HSE06 some of the charge is in a band at a charge of +3, so that state is left out.", "At a charge of −2 at least one starting structure didn't settle, or rearranged the whole cell, and is left out. Where Fe has a partly filled d or f shell, its levels are less sure, since its structures and spins come from semilocal functionals, and a hybrid too can misplace such a shell. That near the valence-band top, and at so high a charge, (+2/0) may not lie in the gap at all, given the error of the correction for the cell's size.", "In r²SCAN another spin lay about as low at a charge of +2. The hybrid may not have been run with that spin, so such a charge may be more stable than it seems here.", "Another form of this crystal is 2 meV per atom lower, so this one may be unstable to a distortion that this supercell can't hold.", "The remaining notes are on the crystal's structure and ground state.", "Without spin–orbit coupling, a wide gap in r²SCAN of an oxide of Bi is typically within about 10% of the measured edge of absorption."]}, "run_times": {"this_property": ["Our DFT code, r²SCAN single point (20 atoms, 36 k-points): 16 s on 4 vCPUs (Intel Xeon).", "Our DFT code, HSE06 single point with band energies (20 atoms, 24 k-points, bands at 3 k-points): 76 s on 16 vCPUs (AMD EPYC).", "Our DFT code, r²SCAN single point with band energies (20 atoms, 64 k-points, bands at 4 k-points): 13 s on 4 vCPUs (AMD EPYC).", "Our DFT code, r²SCAN DFPT Γ-point phonons, permittivity and Born charges with their ground state (20 atoms, 36 k-points, further k-points of its own for the field's response): 62 s on 16 vCPUs (AMD EPYC).", "pydefect, finite-size charge corrections, 49 runs: 2 to 3 s each on 4 vCPUs, summing to 1.8 min.", "Its runs, timed or not, include those on the perfect crystal, and the semilocal search for the defect's structures."]}}